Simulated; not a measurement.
{"formula": "IrInGa", "space_group": "P-62m", "property": "relaxed structure and formation energy", "method": {"name": "r²SCAN", "program": "our DFT code", "known_error": "On alloys and other crystals with few anions or none in our tests, it missed measured formation enthalpies by 0.05 eV per atom and volumes by 1.5% on average. Its competing phases and elements may have used any of our builds. Put on one zero, their energies agreed within 0.13 meV per atom in nine of ten, but about one magnetic run in fifty ended in another state."}, "notes": ["A learned potential took the relaxation's first steps, and DFT finished it. No distortion of lower symmetry was looked for, except any that an order of spins or orbitals brings, so the crystal may be unstable against one.", "The values with spin–orbit coupling rest on a further run, with no atom moved. All the others leave it out. In our tests on six compounds, our DFT code and VASP differed by 0.01 eV per atom on average in the coupling's effect on the formation energy.", "The hull is built from a list of measured and predicted phases of these elements, in the same method. Most of those were relaxed by a learned potential and then loosely by DFT, which in a few left the potential's cell as it was.", "In our tests the cohesive energies of 22 transition metals missed by 0.4 eV per atom on average, and a compound carries its elements' errors in proportion.", "The states at the Fermi level are averaged over about 0.1 eV.", "A label such as Ir1 counts that element's sites, in the structure's order.", "The formation energy is relative to fcc Ir, tetragonal In and α-Ga."], "values": {"formation_energy_eV_per_atom": -0.325, "energy_above_hull_meV_per_atom": 79, "cohesive_energy_eV_per_atom": 4.45, "band_gap_eV": 0.0, "states_at_fermi_level_per_eV_per_atom": 0.36, "unenhanced_sommerfeld_coefficient_mJ_per_K2_per_mol_of_atoms": 0.85, "density_g_per_cm3": 12.11, "volume_Å3_per_atom": 17.22, "magnetic_order": "none", "formation_energy_with_spin_orbit_eV_per_atom": -0.31, "band_gap_with_spin_orbit_eV": 0.0, "states_at_fermi_level_with_spin_orbit_per_eV_per_atom": 0.33, "dimensions_of_bonding": 3, "is_polar": false, "nearest_neighbours_Å": {"Ir–Ga": 2.59, "Ir–In": 2.76}, "neighbours": {"Ir1": "6 Ga at 2.59 Å and 3 In at 2.76 Å", "Ir2": "3 Ga at 2.62 Å and 6 In at 2.82 Å", "In": "5 Ir (1 at 2.76 and 4 at 2.82 Å) and 6 Ga (2 at 3.02 and 4 at 3.04 Å)", "Ga": "4 Ir (2 at 2.59 and 2 at 2.62 Å), 6 In (2 at 3.02 and 4 at 3.04 Å) and 2 Ga at 3.17 Å"}, "shortest_distances_of_other_pairs_Å": {"Ir–Ir": 3.66, "In–In": 3.66}, "lowest_mixture_of_other_formulas": [{"formula": "Ir3Ga5", "space_group": "P-4n2", "share_of_atoms": 0.485, "formation_energy_eV_per_atom": -0.517, "structure_is_from": "the Materials Project"}, {"formula": "IrIn3", "space_group": "Pnma", "share_of_atoms": 0.364, "formation_energy_eV_per_atom": -0.269, "structure_is_from": "the Materials Project"}, {"formula": "Ir2In2Ga", "space_group": "Immm", "share_of_atoms": 0.151, "formation_energy_eV_per_atom": -0.368, "structure_is_from": "Alexandria"}], "energy_above_that_mixture_meV_per_atom": 79}, "structure": {"cell": {"a": 6.989, "c": 3.663}, "sites": [["Ir", "1a", 0, 0, 0], ["Ir", "2d", "1/3", "2/3", 0.5], ["In", "3f", 0.3948, 0, 0], ["Ga", "3g", 0.7383, 0, 0.5]], "relaxed_in": "r²SCAN", "before_relaxation": {"source": "a calculated one from the Alexandria database", "space_group": "P-62m", "cell": {"a": 7.084, "c": 3.667}, "sites": [["Ir", "1a", 0, 0, 0], ["Ir", "2d", "1/3", "2/3", 0.5], ["In", "3f", 0.3948, 0, 0], ["Ga", "3g", 0.738, 0, 0.5]]}}, "notes_on_the_results": {"notes": ["Another structure of this formula, one from Alexandria in space group Pnma, lies 75 meV per atom below the crystal. That structure has a formation energy of −0.400 eV per atom and 17.1 Å³ per atom, and is listed with 12 atoms in its primitive cell. On its own mesh of k-points, that structure's gap is zero in r²SCAN.", "No lower state came from starting with parallel spins."]}, "run_times": {"relaxation_and_ground_state": ["The learned potential PET-MAD, first guess at the structure, which DFT may not use (9 atoms): 11 s on 4 vCPUs (AMD EPYC).", "Our DFT code, r²SCAN single point, 5 runs (9 atoms): from 8 s (250 k-points, light settings) to 28 s (686 k-points) on 4 vCPUs (Intel Xeon), summing to 83 s.", "Our DFT code, r²SCAN relaxation (9 atoms, 360 k-points, 7 steps): 31 s on 4 vCPUs (Intel Xeon).", "Our DFT code, r²SCAN single point with band energies (9 atoms, 396 k-points, bands at 148 k-points): 12 s on 16 vCPUs (Intel Xeon).", "Our DFT code, r²SCAN single point with density of states (9 atoms, 200 k-points, 1,600-point k-mesh for the density of states): 34 s on 4 vCPUs (Intel Xeon).", "Our DFT code, r²SCAN+SOC single point with density of states (9 atoms, 200 k-points, 1,600-point k-mesh for the density of states): 27 s on 16 vCPUs (Intel Xeon).", "Together these used 21 vCPU-minutes."]}}